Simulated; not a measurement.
{"formula": "(H3O)2ZrF6", "space_group": "C2/c", "property": "large polarons", "method": {"name": "r²SCAN+rVV10, by Fröhlich's model and Feynman's solution of it, from the band masses, the Born charges and the vibrations at Γ, with the response to a field in r²SCAN", "program": "dft", "known_error": "In our tests on six simple semiconductors and halides, the electrons' coupling lay within 20% of the value that follows from measurements in five (listed by Devreese, arXiv:cond-mat/0004497) and was half of it in CuCl (whose measured phonon we took from memory), and holes, edges of d or f bands and compounds of Pb, Bi or Po weren't tested."}, "notes": ["Masses are in electron masses, at the polar phonons' energy from each band edge, and α is the Fröhlich coupling. The model leaves out short-range forces, which can trap a carrier whatever its α.", "Here k is in the reciprocal vectors of the cell that is given.", "The remaining notes are on the crystal's structure and ground state.", "The gap in r²SCAN+rVV10 is typically 20 to 30% too narrow, by our tests."], "values": {"electron_frohlich_coupling": 35.0, "electron_polaron_binding_meV": null, "electron_polaron_mass_m_e": null, "hole_frohlich_coupling": null, "hole_polaron_binding_meV": null, "hole_polaron_mass_m_e": null, "mean_longitudinal_polar_phonon_meV": 80}, "structure": {"cell": {"a": 6.892, "b": 12.484, "c": 6.662, "beta": 109.51}, "sites": [["Zr", "4e", 0, 0.0498, 0.25], ["O", "8f", 0.0688, 0.3227, 0.0011], ["H", "8f", 0.0846, 0.3184, 0.573], ["H", "8f", 0.1164, 0.2693, 0.1207], ["H", "8f", 0.1147, 0.3979, 0.0547], ["F", "8f", 0.0078, 0.0916, 0.5563], ["F", "8f", 0.1883, 0.1906, 0.3042], ["F", "8f", 0.2018, 0.5009, 0.1401]], "relaxed_in": "r²SCAN+rVV10", "starting_structure": "a calculated one from the Materials Project"}, "ground_state": {"method": "r²SCAN+rVV10", "program": "dft", "energy_above_hull_meV_per_atom": 0, "magnetic_order": "none"}, "notes_on_the_results": {"notes": ["ε∞ is 2.25 and ε₀ is 7.63, and 1/ε∞ − 1/ε₀, as a mean over directions, is 0.312. The longitudinal polar modes that screen most lie between 40 and 363 meV. One mean stands for them only roughly.", "Electrons, at the zone-boundary point k = (0, 1, 0): the conductivity mass is 82, and α uses ⟨√m⟩² = 69. Summed over the polar modes, α is 35.00, and with a mean phonon of 85 meV the length √(ħ/2mω) is 0.8 Å. The polaron is bound by 11300 meV, and its mass is 5900000. With the band's anisotropy, the coupling adds to the polaron's mass, to first order, as α = 60.10 would in a round band. By direction and band, the masses run from about 11 to 490 or more, so one mass stands for them only roughly. The polaron's binding and mass count as no value, since so strongly coupled a carrier may well trap itself and hop, which a large polaron's model doesn't describe. Many carriers would lie further from the edge than the band was followed, so the conductivity mass and the polaron's mass are rough.", "Holes, at a point near k = (0.44, 0, −0.53): the conductivity mass is 28, and α uses ⟨√m⟩² = 22. Summed over the polar modes, α is 20.45, and with a mean phonon of 81 meV the length √(ħ/2mω) is 1.5 Å. The polaron is bound by 3820 meV, and its mass is 90000. By direction and band, the masses run from about 13 to 43 or more, so one mass stands for them only roughly. The polaron's binding and mass are unsure, since so strongly coupled a carrier may well trap itself and hop, which a large polaron's model doesn't describe. Many carriers would lie further from the edge than the band was followed, so the conductivity mass and the polaron's mass are rough. None of these numbers for the holes counts as a value, since in r²SCAN+rVV10 another valley at Γ, or a flat stretch of the band, lies within 0.05 eV of their edge, and the model leaves that out.", "Each band within 0.12 eV of an edge is calculated out to 0.4 Å⁻¹ from it, and interpolated smoothly between the calculated directions. The conductivity mass is from the carriers' mean squared speed in those bands, by Boltzmann's weights. Their kT is set to two fifths of the phonons' energy, so that a parabolic band's current would be carried at that energy.", "For the coupling and the range of masses, a band is taken as a parabola in each direction, which understates α and the polaron's mass where it flattens further out. Where it doesn't reach the phonons' energy, the parabola is fitted where it comes nearest to that, and is rough. In the coupling, a split-off band counts by its Boltzmann factor at 300 K, or is left out if it's over 0.04 eV away and flat in some direction. A polaron's mass is the conductivity mass times the factor that Feynman's whole solution gives for the ellipsoid that best fits its band."]}, "run_times": {"this_property": ["r²SCAN+rVV10 finite-difference Γ-point phonons with their ground state (30 atoms, 36 k-points): 2.5 min on 16 vCPUs (AMD EPYC).", "r²SCAN DFPT permittivity and Born charges with their ground state (30 atoms, 36 k-points, further k-points of its own for the field's response): 14 s on 16 vCPUs (AMD EPYC).", "r²SCAN+rVV10 single point with band energies, 5 runs (30 atoms, 36 k-points): from 6 s (bands at 8 k-points) to 14 s (bands at 197 k-points) on 16 vCPUs (AMD EPYC), summing to 45 s.", "r²SCAN+rVV10 single point with band energies (30 atoms, 36 k-points, bands at 1 k-point): 10 s on 4 vCPUs (AMD EPYC).", "Together these used 57 vCPU-minutes."]}}